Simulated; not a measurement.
{"formula": "Nb5SnGe2", "space_group": "I4/mcm", "property": "plasma frequency and Fermi velocity", "method": {"name": "r²SCAN", "program": "The DFT code and BoltzTraP2 26.3.1", "known_error": "In our tests on 28 metals, its plasma frequencies missed the measured ones by 13% in the median and were mostly too high, most of all in the magnets Fe and FeSn, at 1.7 and 2.6 times the measured."}, "notes": ["BoltzTraP2 interpolated the bands from 520 irreducible k-points. The sums over the Fermi surface are at 300 K, without spin–orbit coupling. The plasma frequency is Drude's, unscreened. All electrons are taken to have one mean free path λ, which isn't calculated. Correlations that make electrons heavier are left out."], "values": {"plasma_frequency_eV": 3.58, "rms_fermi_velocity_1e5_m_per_s": 4.2, "resistivity_times_mean_free_path_1e-16_ohm_m2": 17.1, "lowest_plasma_frequency_eV": 3.31, "highest_plasma_frequency_eV": 4.08, "resistivity_times_mean_free_path_along_best_axis_1e-16_ohm_m2": 13.9, "resistivity_times_mean_free_path_along_worst_axis_1e-16_ohm_m2": 19.3}, "structure": {"cell": {"a": 6.82, "c": 12.158}, "sites": [["Nb", "4c", 0, 0, 0], ["Nb", "16l", 0.1592, 0.6592, 0.1469], ["Sn", "4a", 0, 0, 0.25], ["Ge", "8h", 0.3633, 0.8633, 0]], "relaxed_in": "r²SCAN", "starting_structure": "a calculated one from the Alexandria database"}, "ground_state": {"method": "r²SCAN", "program": "dft", "energy_above_hull_meV_per_atom": 0, "magnetic_order": "none"}, "notes_on_the_results": {"notes": ["The plasma frequency is 3.31 eV in the ab plane and 4.08 along c, with a root mean square of 3.58. On their own k-mesh, these sums have 0.49 states per eV and atom at the Fermi level.", "The resistivity times λ is 19.3 × 10⁻¹⁶ Ω m² in the ab plane and 13.9 along c, with a harmonic mean of 17.1."]}, "run_times": {"this_property": ["r²SCAN single point with band energies, 7 runs (16 atoms, 200 k-points): from 6 s (bands at 30 k-points) to 34 s (bands at 520 k-points) on 16 vCPUs, summing to 2.6 min.", "BoltzTraP2, band interpolation and Boltzmann transport, 4 runs (16 atoms, 9 bands): from 3 s (30 irreducible k-points) to 5 s (520 irreducible k-points) on 4 vCPUs (AMD EPYC), summing to 15 s.", "Together these used 43 vCPU-minutes."]}}